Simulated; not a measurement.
{"formula": "Ca5Cr3O12Cl", "space_group": "P6_3", "property": "lattice thermal conductivity", "of": {"temperature_K": 300}, "method": {"name": "the phonons' Boltzmann equation with three-phonon, four-phonon and isotope scattering but none by spins, and wave-like tunnelling between branches, on forces from r²SCAN+U", "program": "The DFT code, phono3py 4.13 and FourPhonon 1.3, with our own scripts for the force constants", "known_error": "In our test of r²SCAN near 300 K on 7 crystals with such strongly damped phonons, it was typically a factor of 1.4 from the measured value, and mostly too low. None of those was a metal or a magnet, or held hydrogen."}, "notes": ["The crystal is taken as perfectly ordered, and any mixing of its elements on one kind of site, as in a solid solution, would usually lower the conductivity, and greatly if their masses differ widely.", "The conductivity is a mean over directions, for the perfect lattice as it is at 0 K, whether or not that survives to this temperature.", "The force constants were fitted to the forces in 46 randomly displaced supercells, with Born charges found by perturbation theory with PBEsol+U, on the crystal as relaxed in that, with a U of 2.8 eV on Cr.", "The strongest bonds set the cubic forces' share, which says little of a loosely held atom.", "The carriers' medians are weighted by the heat that each mode carries, and that of the free path needn't be the product of the other two. These medians follow whichever modes still carry the heat, so more scattering can raise them.", "Branches are counted from the lowest at each wavevector.", "The phonons' mesh has 175 wavevectors, and a listed mode's share of the heat is that of all its equivalent wavevectors together. The modes nearest Γ also stand for the longer waves that the mesh misses, so their shares, and those of the lowest frequencies, depend on the mesh. The four-phonon rates are sampled at random, so the lifetime and share of a mode that is scattered mostly that way can be far off.", "Tunnelling between branches is in the conductivity, and is left out of the shares of the heat and of the medians.", "The heat capacity and the diffusivity too are the vibrations' alone.", "Wavevectors q are in the reciprocal axes of the conventional cell.", "The remaining notes are on the crystal's structure and ground state.", "r²SCAN+U can choose the wrong magnetic order, or give one to a crystal that really has none."], "caution": "Some of these results are doubtful; see the notes after them.", "structure": {"cell": {"a": 10.174, "c": 6.709}, "sites": [["Ca", "2b", "1/3", "2/3", 0], ["Ca", "2b", "1/3", "2/3", 0.4986], ["Ca", "6c", 0.0336, 0.2778, 0.75], ["Cr", "6c", 0.0302, 0.6187, 0.7531], ["Cl", "2a", 0, 0, 0.3535], ["O", "6c", 0.0854, 0.7403, 0.5562], ["O", "6c", 0.0933, 0.7363, 0.9525], ["O", "6c", 0.1439, 0.5372, 0.7472], ["O", "6c", 0.1509, 0.5208, 0.2507]], "relaxed_in": "r²SCAN+U (U = 1 eV on Cr)", "starting_structure": "a calculated one from the Materials Project"}, "values": {"conductivity_W_per_m_K": 1.4, "conductivity_by_axis_W_per_m_K": {"a": 1.1, "b": 1.1, "c": 2.0}, "isotopically_pure_conductivity_W_per_m_K": 1.4, "conductivity_in_100_nm_grains_W_per_m_K": 1.3, "conductivity_by_axis_within_one_100_nm_grain_W_per_m_K": {"a": 1.1, "b": 1.1, "c": 1.8}, "frequency_below_which_heat_is_carried_in_100_nm_grains_cm-1": {"50%": 50, "90%": 198}, "percent_of_heat_by_the_lowest_three_branches_in_100_nm_grains": 60, "lattice_thermal_diffusivity_mm2_per_s": 0.62, "isochoric_heat_capacity_MJ_per_m3_K": 2.26, "heat_carriers": {"median_free_path_nm": 7.3, "median_speed_km_per_s": 2.6, "median_lifetime_ps": 2.9, "percent_of_heat_capacity_that_carries_half_the_heat": 0.82}, "frequency_below_which_heat_is_carried_cm-1": {"50%": 48, "90%": 175}, "percent_of_heat_by_frequency_cm-1": {"0 to 50": 51, "50 to 100": 28, "100 to 150": 9, "150 to 200": 4, "200 to 250": 2, "250 to 300": 2, "over 300": 5}, "percent_of_heat_by_branch": {"1": 27, "2": 27, "3": 10, "4": 5, "5": 2, "6": 1, "7 to 126": 28}, "modes_that_carry_the_most_heat": [{"branch": 2, "at": "q = (1/5, 0, 1/7)", "equivalent_wavevectors": 12, "frequency_cm-1": 31, "speed_km_per_s": 2.8, "lifetime_ps": 8.5, "percent_of_heat": 6.7}, {"branch": 1, "at": "q = (1/5, 0, 1/7)", "equivalent_wavevectors": 12, "frequency_cm-1": 27, "speed_km_per_s": 2.7, "lifetime_ps": 8.4, "percent_of_heat": 6.1}, {"branch": 1, "at": "q = (1/5, 0, 0)", "equivalent_wavevectors": 6, "frequency_cm-1": 19, "speed_km_per_s": 2.7, "lifetime_ps": 13, "percent_of_heat": 5.5}, {"branch": 1, "at": "q = (0, 0, 1/7)", "equivalent_wavevectors": 2, "frequency_cm-1": 20, "speed_km_per_s": 3.2, "lifetime_ps": 22, "percent_of_heat": 4.6}, {"branch": 2, "at": "q = (0, 0, 1/7)", "equivalent_wavevectors": 2, "frequency_cm-1": 23, "speed_km_per_s": 3.0, "lifetime_ps": 20, "percent_of_heat": 3.6}, {"branch": 3, "at": "q = (0, 0, 1/7)", "equivalent_wavevectors": 2, "frequency_cm-1": 45, "speed_km_per_s": 6.0, "lifetime_ps": 4.2, "percent_of_heat": 3.0}, {"branch": 3, "at": "q = (1/5, 0, 1/7)", "equivalent_wavevectors": 12, "frequency_cm-1": 50, "speed_km_per_s": 4.5, "lifetime_ps": 1.8, "percent_of_heat": 2.6}, {"branch": 2, "at": "q = (1/5, 0, 2/7)", "equivalent_wavevectors": 12, "frequency_cm-1": 46, "speed_km_per_s": 2.6, "lifetime_ps": 4.5, "percent_of_heat": 2.5}], "heat_capacity_weighted_anharmonic_linewidth_percent_of_frequency": 4.7, "cubic_forces_at_classical_thermal_displacements_percent_of_harmonic": 18, "four_phonon_percent_of_heat_carrying_phonons_scattering": 17, "tunnelling_percent_of_conductivity": 48}, "ground_state": {"method": "r²SCAN+U", "program": "dft", "energy_above_hull_meV_per_atom": 3, "magnetic_order": "ferrimagnetic", "kind_of_order_is_decided_in_this_method": false}, "notes_on_the_results": {"notes": ["Those differ slightly, which adds to the error of any difference between the runs, and can by itself fail a check.", "The forces are those of the ferrimagnetic state that was calculated, at 0 K. Its spins or orbitals then have less symmetry than the crystal, so the fit averages the force constants over their domains, and misses the harmonic forces by 2.6%. Heat that the spins carry is left out, and so is their scattering of phonons. That scattering would lower the lattice's part, above all where the spins are disordered. In our test at 300 K, MnF₂, MnO and MnTe, and NiO and Fe₂O₃ with a U, came out at 0.7 to 1.4 times their measured conductivities, but Cr₂O₃ at 3.4 times.", "The conductivity would be 12% higher without four-phonon scattering, and 1% lower in the relaxation-time approximation.", "Our own correction for the longest sound waves, which phono3py's mesh samples poorly, gives 8% of the conductivity.", "The grains' walls are taken to scatter every phonon. The conductivity in grains includes 0.68 W/(m K) of tunnelling, which was calculated again with the walls' scattering added to the modes' widths. The values by axis within one grain include tunnelling.", "Tunnelling isn't calculated again for the mean values without four-phonon scattering and with one isotope of each element, but is held at 0.68 W/(m K).", "By the fitted force constants, the lowest optical mode at Γ is 38 cm⁻¹, moving the atoms mostly along c, with 88% of its kinetic energy on Cl; and the lowest mode of the waves that double the cell, at M, is 30 cm⁻¹, moving the atoms mostly along c, with 85% of its kinetic energy on Cl. Under 40 cm⁻¹ the fit can be off by tens of cm⁻¹, and can hide a weak instability. A mode can be low because its atoms are heavy, so these shares needn't show which atom is held most loosely.", "At 300 K its phonons are strongly damped. Heat then also shifts their frequencies, which is left out, and can change the value by a third or more.", "A separate calculation of its harmonic spectrum, by frozen waves, found no imaginary mode at its own wavevectors.", "The remaining notes are on the crystal's structure and ground state.", "The crystal's relaxation began in space group P6_3/m with 42 atoms in the primitive cell, and didn't keep that symmetry.", "The magnetic order is undecided, since the lowest states are too close to rank with confidence.", "In our tests on oxides of tetravalent or pentavalent Cr, so narrow a gap in r²SCAN with a U was typically a quarter of HSE06's. So it may be several times too narrow, though the only one that we could set against measurement was too wide."]}, "run_times": {"this_property": ["Drawing of randomly displaced supercells: 4 s on 4 vCPUs (AMD EPYC).", "r²SCAN+U single point, 47 runs (spin-polarised): from 1.7 min (126 atoms, 6 k-points) to 48 min (210 atoms, 12 k-points) on 16 vCPUs, summing to 6.6 h.", "r²SCAN+U single point, with its SCF unconverged, 3 runs (210 atoms, 2 k-points, spin-polarised): 20 to 53 min each on 16 vCPUs, summing to 1.8 h.", "r²SCAN+U single point, 3 runs (210 atoms, 2 k-points, spin-polarised): 2.1 to 2.3 h each on 32 vCPUs (Intel Xeon), summing to 6.5 h.", "r²SCAN+U single point, 2 runs (spin-polarised): 16 min (210 atoms, 2 k-points) and 32 min (168 atoms, 3 k-points) on 16 vCPUs.", "PBEsol+U single point, 2 runs (42 atoms, 16 k-points, spin-polarised): 32 to 40 s each on 4 vCPUs (AMD EPYC).", "PBEsol+U single point, 2 runs (42 atoms, spin-polarised): 57 s (72 k-points) and 1.8 min (96 k-points) on 16 vCPUs (AMD EPYC).", "PBEsol+U search for the lowest filling of the orbitals (42 atoms, 9 k-points, spin-polarised, light settings): 4.8 min on 4 vCPUs (AMD EPYC).", "PBEsol+U relaxation (42 atoms, 36 k-points, spin-polarised, 8 steps): 77 s on 16 vCPUs (AMD EPYC).", "PBEsol+U single point with band energies, 2 runs (42 atoms, 72 k-points, spin-polarised): 85 s (bands at 66 k-points) and 1.7 min (bands at 21 k-points) on 16 vCPUs.", "PBEsol+U DFPT permittivity and Born charges with their ground state (42 atoms, 72 k-points, further k-points of its own for the field's response, spin-polarised): 7.4 min on 16 vCPUs (AMD EPYC).", "phono3py and FourPhonon, phonon Boltzmann transport with three-phonon scattering and randomly sampled four-phonon processes, after a fit of force constants to given forces (42 atoms, 175 three-phonon q-points): 13 min on 16 vCPUs (Intel Xeon).", "Together these used 363 vCPU-hours."]}}